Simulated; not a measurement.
{"formula": "AgGaS2", "space_group": "I-42d", "property": "sound speeds, the Debye temperature, and rough estimates of the thermal conductivity", "method": {"name": "Christoffel's equation for sound, starting from the crystal as relaxed in revPBE+D3", "program": "dft", "run_in": "revPBE+D3", "by_quantity": ["Debye temperature, longitudinal speed of sound, transverse speed of sound: revPBE+D3, from the elastic constants"], "in_general": "The elastic constants, from strained cells in the ground state's own method, give the speeds and the Debye temperature. Cahill's model gives the conductivity of a glass, and Slack's formula a rough one for the crystal, with no scattering calculated and the anharmonicity guessed from Poisson's ratio. In our test on 51 measured crystals, with r²SCAN's elastic constants, Slack's was typically off by a factor of 2.6, either way. The ground state's own program gives the stresses. Our own scripts fit the elastic constants to them, and apply the published formulas."}, "caution": "Some of these results are doubtful; see the notes after them.", "values": {"longitudinal_sound_speed_of_a_polycrystal_in_km/s": 4.08, "shear_sound_speed_of_a_polycrystal_in_km/s": 1.48, "Debye_mean_of_the_sound_speeds_in_km/s": 1.59, "highest_sound_speed_in_any_direction_in_km/s": 4.58, "lowest_sound_speed_in_any_direction_in_km/s": 1.05, "acoustic_impedance_of_a_polycrystal_in_MRayl": 19.5, "Debye_temperature_from_the_elastic_constants_in_K": 172, "least_lattice_thermal_conductivity_at_300_K_by_Cahill's_model_in_W/(m_K)": 0.49, "lattice_thermal_conductivity_at_300_K_by_Slack's_formula_in_W/(m_K)": 0.2}, "structure": {"cell": {"a": 5.725, "c": 10.252}, "sites": [["Ag", "4a", 0, 0, 0], ["Ga", "4b", 0, 0, 0.5], ["S", "8d", 0.2853, 0.25, 0.125]], "relaxed_in": "revPBE+D3", "starting_structure": "a measured one from the Crystallography Open Database"}, "notes_on_the_results": {"notes": ["Sound, from the elastic constants by the DFT code's revPBE+D3: in a polycrystal 4.08 km/s lengthwise and 1.48 in shear, from a bulk modulus of 65.7 GPa, a shear modulus of 10.4 GPa and a density of 4.78 g/cm³. Its acoustic impedance is 19.5 MRayl.", "The three waves' speeds in km/s are 4.21, 2.49 and 1.05 along a; 3.92, 1.05 and 1.05 along c. Over all directions they range from 1.05 to 4.58.", "Debye temperature: 172 K, from a mean speed of 1.59 km/s, which is over the single crystal's directions and weights the slowest waves most.", "Cahill's model gives 0.49 W/(m K) at 300 K for the conductivity that its lattice would have as a glass, which is roughly the least that it could have.", "Slack's formula gives 0.23 W/(m K) at 300 K, for 8 atoms in the primitive cell and a Grüneisen parameter of 2.94, which is only guessed from Poisson's ratio, 0.42. No scattering of phonons was calculated. That is under the value for a glass, so one of the two estimates has failed here."]}, "run_times": {"this_calculation": ["revPBE+D3 relaxation in a fixed cell for the elastic constants, 5 runs (8 atoms, 5×5×5 k-mesh): from 6 s (1 step) to 3.1 min (11 steps) on 4 vCPUs (Intel Xeon), summing to 8.0 min."]}}